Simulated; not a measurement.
{"formula": "ZnSnAs2", "space_group": "I-42d", "property": "sound speeds, the Debye temperature, and rough estimates of the thermal conductivity", "method": {"name": "Christoffel's equation for sound, starting from the crystal as relaxed in optB86b-vdW", "program": "VASP 6.6.1", "run_in": "optB86b-vdW", "by_quantity": ["Debye temperature, longitudinal speed of sound, transverse speed of sound: optB86b-vdW, from the elastic constants"], "in_general": "The elastic constants, from strained cells in the ground state's own method, give the speeds and the Debye temperature. Cahill's model gives the conductivity of a glass, and Slack's formula a rough one for the crystal, with no scattering calculated and the anharmonicity guessed from Poisson's ratio. In our test on 51 measured crystals, with r²SCAN's elastic constants, Slack's was typically off by a factor of 2.6, either way. The ground state's own program gives the stresses. Our own scripts fit the elastic constants to them, and apply the published formulas."}, "structure": {"cell": {"a": 5.883, "c": 11.824}, "sites": [["Zn", "4a", 0, 0, 0], ["Sn", "4b", 0, 0, 0.5], ["As", "8d", 0.225, 0.25, 0.125]], "relaxed_in": "optB86b-vdW", "starting_structure": "a measured one from the Crystallography Open Database"}, "values": {"longitudinal_sound_speed_of_a_polycrystal_in_km/s": 4.26, "shear_sound_speed_of_a_polycrystal_in_km/s": 2.39, "Debye_mean_of_the_sound_speeds_in_km/s": 2.63, "highest_sound_speed_in_any_direction_in_km/s": 4.54, "lowest_sound_speed_in_any_direction_in_km/s": 1.91, "acoustic_impedance_of_a_polycrystal_in_MRayl": 23.1, "Debye_temperature_from_the_elastic_constants_in_K": 266, "least_lattice_thermal_conductivity_at_300_K_by_Cahill's_model_in_W/(m_K)": 0.55, "lattice_thermal_conductivity_at_300_K_by_Slack's_formula_in_W/(m_K)": null}, "notes_on_the_results": {"notes": ["Sound, from the elastic constants by VASP's optB86b-vdW: in a polycrystal 4.26 km/s lengthwise and 2.39 in shear, from a bulk modulus of 57.2 GPa, a shear modulus of 30.9 GPa and a density of 5.42 g/cm³. Its acoustic impedance is 23.1 MRayl.", "The three waves' speeds in km/s are 3.92, 2.75 and 2.75 along a; 3.98, 2.75 and 2.75 along c. Over all directions they range from 1.91 to 4.54.", "Debye temperature: 266 K, from a mean speed of 2.63 km/s, which is over the single crystal's directions and weights the slowest waves most.", "Cahill's model gives 0.55 W/(m K) at 300 K for the conductivity that its lattice would have as a glass, which is roughly the least that it could have.", "In optB86b-vdW it is a metal, whose electrons carry and scatter heat, so Slack's estimate is left out."]}, "run_times": {"this_calculation": ["The learned potential PET-OMat, finite-difference Hessian to precondition DFT's relaxation, 4 runs (8 atoms): 7 to 8 s each on 4 vCPUs (Intel Xeon), summing to 30 s.", "VASP, optB86b-vdW relaxation in a fixed cell for the elastic constants, 4 runs (8 atoms, 12×12×12 k-mesh, 3 steps): 22 to 63 min each on 16 vCPUs, summing to 2.7 h.", "Together these used 43 vCPU-hours."]}}